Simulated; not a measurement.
{"formula": "Cs2RbLaF6", "space_group": "P2_1/c", "property": "elastic stiffness", "method": {"name": "r²SCAN, from the stresses under strains of about 1% with the atoms relaxed, at 0 K", "program": "dft", "known_error": "In our tests of r²SCAN on semiconductors and insulators without moments, the bulk modulus was typically 6% from the measured one (167 crystals), and the shear modulus 4%, mostly too high (57)."}, "notes": ["The constants are the independent ones, in Voigt's notation, with x along a and y in the plane of a and b.", "The first three moduli are a polycrystal's, as Hill's means of Reuss's and Voigt's bounds, and they give the sound speeds and the Debye temperature. The hydrostatic bulk modulus is a single crystal's, in the limit of zero pressure. The minimum conductivity is Cahill's estimate of what vibrations alone would carry in the same solid fully disordered, at high temperature, and isn't the crystal's.", "An elastically stable crystal can still have unstable vibrations.", "The remaining notes are on the crystal's structure and ground state.", "The gap of a halide in r²SCAN is typically 25 to 35% too narrow, by our tests."], "values": {"bulk_modulus_GPa": 28.3, "shear_modulus_GPa": 9.2, "young_modulus_GPa": 24.8, "poisson_ratio": 0.35, "elastically_stable": true, "elastic_constants_GPa": {"C11": 39.1, "C12": 26.6, "C13": 21.2, "C22": 41.1, "C23": 17.9, "C33": 43.9, "C44": 8.9, "C55": 7.4, "C66": 12.1, "C15": 0.3, "C25": -1.4, "C35": 2.1, "C46": -1.5}, "density_g_per_cm3": 4.18, "hydrostatic_bulk_modulus_GPa": 28.3, "bulk_modulus_bounds_GPa": [28.3, 28.3], "shear_modulus_bounds_GPa": [8.7, 9.6], "universal_anisotropy_index": 0.48, "bulk_over_shear_modulus": 3.1, "young_moduli_along_x_y_z_GPa": [19.3, 22.2, 31.2], "linear_compressibilities_along_x_y_z_per_TPa": [10.5, 11.8, 13.0], "longitudinal_sound_speed_km_per_s": 3.11, "transverse_sound_speed_km_per_s": 1.48, "mean_sound_speed_km_per_s": 1.66, "debye_temperature_K": 172, "minimum_lattice_thermal_conductivity_W_per_m_K": 0.41}, "structure": {"cell": {"a": 6.924, "b": 7.071, "c": 11.96, "beta": 125}, "sites": [["Cs", "4e", 0.2354, 0.0416, 0.7484], ["Rb", "2a", 0, 0, 0], ["La", "2d", 0.5, 0, 0.5], ["F", "4e", 0.1892, 0.1892, 0.4572], ["F", "4e", 0.2583, 0.7361, 0.4446], ["F", "4e", 0.3645, 0.039, 0.2726]], "relaxed_in": "r²SCAN", "starting_structure": "a calculated one from the Alexandria database"}, "ground_state": {"method": "r²SCAN", "program": "dft", "energy_above_hull_meV_per_atom": 23, "magnetic_order": "none"}, "run_times": {"this_property": ["r²SCAN relaxation in a fixed cell for the elastic constants, 9 runs (20 atoms, 36 k-points): from 5 s (1 step) to 13 s (4 steps) on 16 vCPUs, summing to 88 s."]}}